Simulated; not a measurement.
{"formula": "Ac2CoScO6", "space_group": "C2/m", "property": "relaxed structure and formation energy", "method": {"name": "r²SCAN+U (U = 2.3 eV on Co)", "program": "dft", "known_error": "On oxides and halides with a U in our tests, it missed measured formation enthalpies by 0.03 eV per atom and volumes by 1% on average."}, "notes": ["A learned potential took the relaxation's first steps, and DFT finished it. No distortion of lower symmetry was looked for, except any that an order of spins or orbitals brings, so the crystal may be unstable against one.", "The values with spin–orbit coupling rest on a further run, with no atom moved. All the others leave it out.", "The hull is built from a list of measured and predicted phases of these elements, in the same method. Most of those were relaxed by a learned potential and then loosely by DFT, which in a few left the potential's cell as it was.", "The energies of the metals with a U, and of O₂, F₂ and Cl₂, each have a shift that is fitted to measured formation enthalpies.", "A label such as O1 counts that element's sites, in the structure's order.", "Our list of phases has no other structure of this formula, so none was compared.", "Actinium has no stable isotope, so this crystal is radioactive.", "In a compound of low-spin Fe, Co or Ni without moments, the gap in r²SCAN+U can be too wide as well as too narrow."], "structure": {"cell": {"a": 9.721, "b": 5.603, "c": 5.638, "beta": 125.34}, "sites": [["Co", "2a", 0, 0, 0], ["Sc", "2d", 0, 0.5, 0.5], ["Ac", "4i", 0.2507, 0, 0.7519], ["O", "4i", 0.2414, 0, 0.2821], ["O", "8j", 0.0211, 0.2418, 0.7803]], "relaxed_in": "r²SCAN+U (U = 2.3 eV on Co)", "before_relaxation": {"source": "a calculated one from the Alexandria database", "space_group": "C2/m", "cell": {"a": 9.778, "b": 5.634, "c": 5.689, "beta": 125.37}, "sites": [["Co", "2a", 0, 0, 0], ["Sc", "2d", 0, 0.5, 0.5], ["Ac", "4i", 0.2511, 0, 0.7538], ["O", "4i", 0.2413, 0, 0.2924], ["O", "8j", 0.027, 0.2423, 0.7861]]}}, "values": {"formation_energy_eV_per_atom": -3.241, "energy_above_hull_meV_per_atom": 0, "band_gap_eV": 3.12, "gap_is_direct": false, "least_direct_gap_eV": 3.15, "density_g_per_cm3": 8.67, "volume_Å3_per_atom": 12.52, "magnetic_order": "none", "formation_energy_with_spin_orbit_eV_per_atom": -3.236, "band_gap_with_spin_orbit_eV": 3.09, "least_direct_gap_with_spin_orbit_eV": 3.11, "dimensions_of_bonding": 3, "is_polar": false, "nearest_neighbours_Å": {"Co–O": 1.92, "Sc–O": 2.06, "Ac–O": 2.6}, "neighbours": {"Co": "6 O (4 at 1.92 and 2 at 1.93 Å) [CoO₆ octahedron]", "Sc": "6 O at 2.06 Å [ScO₆ octahedron]", "Ac": "12 O at 2.60 to 3.04 Å [AcO₁₂ cuboctahedron]", "O1": "1 Co at 1.93 Å, 1 Sc at 2.06 Å (Co–O–Sc 167°) and 4 Ac (1 at 2.60, 2 at 2.81 and 1 at 3.04 Å)", "O2": "1 Co at 1.92 Å, 1 Sc at 2.06 Å (Co–O–Sc 170°) and 4 Ac at 2.68 to 2.94 Å"}, "shortest_distances_of_other_pairs_Å": {"Co–Ac": 3.43, "Sc–Ac": 3.43, "Ac–Ac": 3.95, "Co–Sc": 3.96}, "lowest_mixture_of_other_formulas": [{"formula": "AcCoO3", "space_group": "C2/c", "share_of_atoms": 0.5, "formation_energy_eV_per_atom": -2.548, "structure_is_by_analogy": true}, {"formula": "AcScO3", "space_group": "Pnma", "share_of_atoms": 0.5, "formation_energy_eV_per_atom": -3.912, "structure_is_by_analogy": true}], "energy_above_that_mixture_meV_per_atom": -11}, "notes_on_the_results": {"notes": ["Through its 6 O, Co shares faces with 8 Ac, and corners with 6 Sc. Through its 6 O, Sc shares faces with 8 Ac, and corners with 6 Co. Through its 12 O, Ac shares faces with 4 Co, 4 Sc and 6 Ac, and corners with 12 Ac.", "The formation energy is relative to Co's fitted energy, hcp Sc (ferromagnetic in r²SCAN, unlike the real metal; the moments lower that metal by about 40 meV per Sc atom), fcc Ac and O₂'s fitted energy.", "The relaxed crystal is itself among the listed phases, one from Alexandria.", "This is the lowest state found from five collinear starts. With the two compared states relaxed and with the full k-points, this state lies 406 meV per Co below parallel spins. Of the final runs with clear moments, the lowest is antiferromagnetic, with moments of up to 3.0 μB, and lies 396 meV per Co above the ground state.", "Occupations of the d shells' natural orbitals, out of 1 for each spin, with U = 2.3 eV on Co: Co, 0.99 × 3, 0.32 × 2 in both spins.", "A run that starts from free atoms' orbitals, with high parallel spins, ends instead in another insulating state with moments of 3.0 μB. That lies 77 meV per atom above the lowest state that a search of the orbitals finds, with both on a starting guess that a learned potential had relaxed and DFT hadn't.", "The band gap is indirect, from the zone-boundary point k = (1, 0, 0) to Γ. The least direct gap lies at the zone-boundary point k = (0.5, 0.5, −0.5). Here k is in the reciprocal axes of the conventional cell."]}, "run_times": {"relaxation_and_ground_state": ["The learned potential PET-OMat, first guess at the structure, which DFT may not use (10 atoms): 7 s on 4 vCPUs (AMD EPYC).", "r²SCAN+U single point, 8 runs (10 atoms): from 8 s (48 k-points, light settings) to 82 s (4×4×4 k-mesh, spin-polarised) on 4 vCPUs (Intel Xeon), summing to 6.4 min.", "r²SCAN+U single point, 5 runs (spin-polarised): from 29 s (10 atoms, 300 k-points) to 72 s (20 atoms, 160 k-points) on 16 vCPUs (Intel Xeon), summing to 3.5 min.", "r²SCAN+U search for the lowest filling of the orbitals, 2 runs (10 atoms, spin-polarised, light settings): 5.3 min (16 k-points) and 5.5 min (3×3×3 k-mesh) on 4 vCPUs (Intel Xeon).", "r²SCAN+U relaxation, 3 runs (spin-polarised): from 69 s (10 atoms, 4×4×4 k-mesh, 10 steps) to 2.1 min (20 atoms, 32 k-points, 9 steps) on 16 vCPUs (Intel Xeon), summing to 5.2 min.", "r²SCAN+U single point with band energies (10 atoms, 300 k-points, bands at 142 k-points): 7 s on 16 vCPUs (AMD EPYC).", "r²SCAN+U single point with band energies (10 atoms, 300 k-points, bands at 57 k-points): 44 s on 4 vCPUs (Intel Xeon).", "r²SCAN+U+SOC single point with band energies (10 atoms, 48 k-points, bands at 11 k-points): 39 s on 16 vCPUs (Intel Xeon).", "Together these used 3.7 vCPU-hours."]}}